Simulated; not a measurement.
{"formula": "EuRuB4", "space_group": "Pbam", "property": "plasma frequency and Fermi velocity", "method": {"name": "r²SCAN", "program": "The DFT code and BoltzTraP2 26.3.1", "known_error": "In our tests on 28 metals, its plasma frequencies missed the measured ones by 13% in the median and were mostly too high, most of all in the magnets Fe and FeSn, at 1.7 and 2.6 times the measured."}, "notes": ["BoltzTraP2 interpolated the bands from 390 irreducible k-points. The sums over the Fermi surface are at 300 K, without spin–orbit coupling. The plasma frequency is Drude's, unscreened. All electrons are taken to have one mean free path λ, which isn't calculated. Correlations that make electrons heavier are left out.", "These are the figures of the magnetic order that is given, and can change much with that order.", "The remaining notes are on the crystal's structure and ground state.", "r²SCAN puts Eu's filled 4f levels too high, which narrows the gap of a compound of divalent Eu or closes it, and its volume can be 5% too small. It also binds trivalent Eu too weakly, by about 0.6 eV for each Eu atom beyond its usual error, in our test against measurement.", "r²SCAN can choose the wrong magnetic order in a metal."], "caution": "The crystal's structure or ground state is in some doubt; see the notes after the results.", "values": {"plasma_frequency_eV": 2.01, "rms_fermi_velocity_1e5_m_per_s": 2.02, "resistivity_times_mean_free_path_1e-16_ohm_m2": 29.3, "lowest_plasma_frequency_eV": 1.54, "highest_plasma_frequency_eV": 2.63, "resistivity_times_mean_free_path_along_best_axis_1e-16_ohm_m2": 16.5, "resistivity_times_mean_free_path_along_worst_axis_1e-16_ohm_m2": 50.2, "spin_polarisation_of_current_percent": -21}, "structure": {"cell": {"a": 6.016, "b": 11.653, "c": 3.578}, "sites": [["Eu", "4g", 0.1272, 0.1504, 0], ["Ru", "4g", 0.1356, 0.4108, 0], ["B", "4h", 0.0247, 0.6899, 0.5], ["B", "4h", 0.1115, 0.5461, 0.5], ["B", "4h", 0.1387, 0.9688, 0.5], ["B", "4h", 0.2165, 0.8159, 0.5]], "relaxed_in": "r²SCAN", "starting_structure": "a calculated one from the Materials Project"}, "ground_state": {"method": "r²SCAN", "program": "dft", "energy_above_hull_meV_per_atom": 33, "magnetic_order": "ferromagnetic"}, "notes_on_the_results": {"notes": ["The plasma frequency is 2.63 eV along c, 1.68 along b and 1.54 along a, with a root mean square of 2.01.", "The resistivity times λ is 16.5 × 10⁻¹⁶ Ω m² along c, 45.4 along b and 50.2 along a, with a harmonic mean of 29.3.", "The mean plasma frequency is 1.26 eV for the majority spin and 1.56 eV for the minority spin, which add in squares. In these sums the two spins have 0.31 and 0.08 states per eV and atom, with root-mean-square velocities of 1.42 and 3.43 × 10⁵ m/s. With one relaxation time, the current's spin polarisation is 21%, in favour of the minority spin.", "The remaining notes are on the crystal's structure and ground state.", "Its Eu has a moment of about 6 μB, which marks it as trivalent, or nearly so. The real trivalent ion has no moment in its ground state, since its orbital moment, which is left out here, cancels its spin. r²SCAN also puts its one empty majority-spin 4f level at or just above the Fermi level, which closes any real gap or makes it far too narrow."]}, "run_times": {"this_property": ["r²SCAN single point with band energies, 6 runs (24 atoms, 384 k-points, spin-polarised): from 39 s (bands at 64 k-points) to 86 s (bands at 320 k-points) on 16 vCPUs (AMD EPYC), summing to 6.5 min.", "BoltzTraP2, band interpolation and Boltzmann transport, 3 runs (24 atoms, 27 bands): from 6 s (64 irreducible k-points) to 7 s (390 irreducible k-points) on 4 vCPUs (AMD EPYC), summing to 20 s.", "Together these used 1.8 vCPU-hours."]}}